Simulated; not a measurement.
{"series": "Si on Ge's site in different crystals, at a charge of 0, as a scatterer of heat", "what_changes": "the host, in order of its own conductivity", "about": "These values are gathered from the members' own records, and the series may have further members that aren't given here. A pair of members is compared in the methods that have both. The methods disagree on it if two put it in opposite orders, each by more than any stated margin, and it's otherwise too close to tell if one is within that margin. Signs are counted likewise. A percentage is null where the mean size is within the margin. Agreement between methods doesn't show that they're right.", "quantities": [{"quantity": "the thermal resistivity that 1e20 defects per cm³ add at 300 K, in m K/kW", "methods_and_checks": ["Each value is from VASP's force constants in that method, our T-matrix for one defect, and phono3py's Boltzmann equation, with our own sum over the three lowest branches. HSE06 and PBEsol take part of their force constants from r²SCAN, so the three aren't independent. Scattering by free carriers is left out, and for dopants that give them the measured added resistivity is typically four times r²SCAN's. For other impurities r²SCAN's is typically off by a factor of 1.6, either way. Both missed our pass mark of 1.5. Defects nearly always lower the conductivity, so the tally of signs says little here."], "members": [{"member": "rutile GeO2", "r²SCAN": 1.49, "HSE06": 1.51, "PBEsol": 1.84}, {"member": "Ge", "r²SCAN": 2.33, "HSE06": 2.13, "PBEsol": 2.29}], "agreement": {"all methods": {"on_each_member's_sign": {"agree": 2, "disagree": 0}, "on_each_pair's_order": {"agree": 1, "disagree": 0}}, "HSE06 against r²SCAN": {"on_each_member's_sign": {"agree": 2, "disagree": 0}, "on_each_pair's_order": {"agree": 1, "disagree": 0}, "mean_difference": -0.09, "mean_absolute_difference_as_percent_of_the_mean_size": 5.8, "mean_absolute_difference_in_changes_between_members_as_percent_of_their_mean_size": 26.2}, "PBEsol against r²SCAN": {"on_each_member's_sign": {"agree": 2, "disagree": 0}, "on_each_pair's_order": {"agree": 1, "disagree": 0}, "mean_difference": 0.155, "mean_absolute_difference_as_percent_of_the_mean_size": 10.2, "mean_absolute_difference_in_changes_between_members_as_percent_of_their_mean_size": 46.4}}}, {"quantity": "the fall in the conductivity, as a mean over directions, at 300 K with 1e20 defects per cm³, in per cent", "methods_and_checks": ["Each value is from VASP's force constants in that method, our T-matrix for one defect, and phono3py's Boltzmann equation, with our own sum over the three lowest branches. HSE06 and PBEsol take part of their force constants from r²SCAN, so the three aren't independent. Scattering by free carriers is left out, and for dopants that give them the measured added resistivity is typically four times r²SCAN's. For other impurities r²SCAN's is typically off by a factor of 1.6, either way. Both missed our pass mark of 1.5. Defects nearly always lower the conductivity, so the tally of signs says little here."], "members": [{"member": "rutile GeO2", "r²SCAN": 7.4, "HSE06": 7.2, "PBEsol": 7.6}, {"member": "Ge", "r²SCAN": 11.9, "HSE06": 12.0, "PBEsol": 10.0}], "agreement": {"margin": 1.0, "all methods": {"on_each_member's_sign": {"agree": 2, "disagree": 0}, "on_each_pair's_order": {"agree": 1, "disagree": 0}}, "HSE06 against r²SCAN": {"on_each_member's_sign": {"agree": 2, "disagree": 0}, "on_each_pair's_order": {"agree": 1, "disagree": 0}, "mean_difference": -0.05, "mean_absolute_difference_as_percent_of_the_mean_size": 1.6, "mean_absolute_difference_in_changes_between_members_as_percent_of_their_mean_size": 6.7}, "PBEsol against r²SCAN": {"on_each_member's_sign": {"agree": 2, "disagree": 0}, "on_each_pair's_order": {"agree": 1, "disagree": 0}, "mean_difference": -0.85, "mean_absolute_difference_as_percent_of_the_mean_size": 10.9, "mean_absolute_difference_in_changes_between_members_as_percent_of_their_mean_size": 46.7}}}, {"quantity": "the guest's mean stiffness against being moved alone, as a change in per cent from that of the atom that it replaces", "methods_and_checks": ["Each value is from VASP's force constants in that method, our T-matrix for one defect, and phono3py's Boltzmann equation, with our own sum over the three lowest branches. HSE06 and PBEsol take part of their force constants from r²SCAN, so the three aren't independent. Scattering by free carriers is left out, and for dopants that give them the measured added resistivity is typically four times r²SCAN's. For other impurities r²SCAN's is typically off by a factor of 1.6, either way. Both missed our pass mark of 1.5."], "members": [{"member": "rutile GeO2", "r²SCAN": -15.0, "HSE06": -12.0, "PBEsol": -12.0}, {"member": "Ge", "r²SCAN": 5.0, "HSE06": 5.0, "PBEsol": 5.0}], "agreement": {"margin": 2.0, "all methods": {"on_each_member's_sign": {"agree": 2, "disagree": 0}, "on_each_pair's_order": {"agree": 1, "disagree": 0}}, "HSE06 against r²SCAN": {"on_each_member's_sign": {"agree": 2, "disagree": 0}, "on_each_pair's_order": {"agree": 1, "disagree": 0}, "mean_difference": 1.5, "mean_absolute_difference_as_percent_of_the_mean_size": 15.0, "mean_absolute_difference_in_changes_between_members_as_percent_of_their_mean_size": 15.0}, "PBEsol against r²SCAN": {"on_each_member's_sign": {"agree": 2, "disagree": 0}, "on_each_pair's_order": {"agree": 1, "disagree": 0}, "mean_difference": 1.5, "mean_absolute_difference_as_percent_of_the_mean_size": 15.0, "mean_absolute_difference_in_changes_between_members_as_percent_of_their_mean_size": 15.0}}}]}